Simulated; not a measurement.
{"material": "amorphous SiO₂/largely crystalline HfO₂ with an oxide layer of 50% Dy and 50% Lu", "family": "dipole layers between amorphous silica and largely crystalline hafnia", "design": {"dopant": "Lu", "codopant": "Dy", "share": 50}, "added_cations_1e14_per_cm2": {"Dy": 3.63, "Lu": 3.63}, "method": "Learned potentials made this structure. NEP89 quenched the two films, and PET-MAD relaxed them, and then, with every mass set to 25 u, melted the middle of the stack at 5000 K, held it at 3200 K for 4.5 ps, cooled it to 1400 K in 9 ps and then to 100 K, and relaxed it. r²SCAN in our DFT code at 500 eV (PAW, Γ point, dipole correction) then relaxed it for up to 12 steps, towards 0.12 eV/Å. Atoms tagged 0 stayed where the potentials put them, and those tagged 2 moved as one body. The undoped stacks' and crystalline oxides' values were calculated beforehand in our DFT code, with the same PAW files. A threshold shift is the vacuum step of a blank, which is the same stack with a layer of HfO₂, less this stack's. The learned potential is poor for open 4f shells, so it melted Y in place of Dy, and only the DFT relaxation tells the two apart. There Dy is trivalent, with its 4f electrons held in the core, so their levels are left out of the gap.", "check_against_measurements": "This method missed its check: for six elements, differences between mean shifts were 0.32 V off, where 0.25 was allowed and predicting no change gives 0.44. That supports a large change's direction, and not its size. The other quantities are unchecked. Measured with Dy alone, in other stacks: about −0.25 V from a 1 nm cap, of which an unknown share reached the interface (Van Elshocht et al., Journal of Vacuum Science and Technology B 27, 209, 2009). No measured shift was compared for Lu.", "limits": "There is no silicon channel, gate metal or fixed charge, and the layer was put at the interface by hand. The potentials have no explicit long-range electrostatics. PET-MAD's energies favour large dipoles more than r²SCAN's do, so it probably exaggerates differences between layers. The slab's free faces can set its gap. The melt's height is fixed by an assumed volume for each oxide, which the added thickness mostly repeats.", "note": "This is one small glass. Its step scatters from glass to glass by 0.6 to 1.2 V, depending on the layer, so only the mean of many is a prediction. A state's shares are as our DFT code divides it among the atoms, and another division would give other shares.", "caution": "Some of these results are doubtful; see the notes after them.", "zero_of_the_shifts": "The blank only adds HfO₂ to HfO₂, which should shift nothing, yet its vacuum step lies 0.26 ± 0.05 V from that of the stack with no layer, for an unknown cause. So the zero of these shifts is unsure by about that much, and those from the blank were mostly more negative than the measured ones.", "threshold_shift_of_all_cells_V": {"mean": -0.386, "standard_error": 0.072, "cells": 128, "mean_from_the_stack_with_no_layer": -0.121}, "r2SCAN": {"vacuum_step_hafnia_less_silica_eV": -0.459, "slab_gap_eV": 4.282, "highest_filled_state_shares": {"Si": 0.0, "O": 0.96, "Hf": 0.04, "Dy": 0.0, "Lu": 0.0}, "lowest_empty_state_shares": {"Si": 0.08, "O": 0.65, "Hf": 0.1, "Dy": 0.07, "Lu": 0.1}, "threshold_shift_V": -1.562, "largest_force_left_eV_per_angstrom": 0.075, "dopants": {"Dy": {"effective_coordination_number": 5.68, "oxygen_bond_angstrom": 2.253, "share_of_its_oxygens_on_Si": 0.42, "share_of_its_oxygens_on_Hf": 0.68}, "Lu": {"effective_coordination_number": 5.13, "oxygen_bond_angstrom": 2.206, "share_of_its_oxygens_on_Si": 0.47, "share_of_its_oxygens_on_Hf": 0.47}}, "Si_O_Si_bridges": 42, "oxygens_on_one_Si": 12, "O_O_bonds": 0}, "structure_from_the_learned_potentials": {"cell_angstrom": [10.5, 10.5, 29.0], "elements": "Si O O Si O O Si O O O O O O O O O O O Si Si O Si O O O O Si Si O O Si O O Si Si O Si O Si Si O O O O Si Si O O O O O O O Si Si O O O Si Si Si O O Si O O O Si O O O Si O Hf Hf O Hf O O O Hf O O Hf O O O O O O Hf Hf Hf O O O O Hf O Hf Hf O O Hf Hf O O Hf O Hf Hf O Hf O Hf O Hf O O O O O Hf O O Hf O O O Hf O O O O O O O O O O O Hf O Hf O Dy Lu O O O Dy Dy O O O Lu O O Lu Lu Dy O O O", "tags": "11011001011100100110111101100100010001010000011110010010001101101000101011122212211221222112121122221112122112222112111122112212112121122122111211111111111111111111", "positions_angstrom": [[2.01, 7.3, 14.099], [3.613, 6.554, 9.947], [6.627, 9.704, 5.489], [10.343, 3.384, 12.412], [8.838, 2.962, 12.753], [6.718, 4.893, 7.683], [4.509, 2.993, 8.396], [5.887, 2.903, 9.248], [7.6, 8.615, 7.781], [7.896, 9.724, 13.294], [6.379, 5.644, 12.339], [6.857, 9.641, 10.644], [5.556, 5.339, 5.346], [1.045, 4.351, 6.006], [4.111, 10.084, 10.042], [8.348, 3.036, 8.346], [1.243, 9.675, 5.62], [7.336, 4.604, 10.353], [10.006, 5.889, 10.888], [0.204, 8.68, 6.396], [2.292, 7.319, 11.935], [4.778, 8.94, 14.351], [0.919, 8.425, 13.47], [0.342, 7.043, 10.108], [4.457, 6.346, 7.465], [6.364, 1.226, 12.176], [2.857, 5.924, 11.252], [7.862, 9.688, 6.566], [9.864, 2.401, 6.309], [9.921, 4.779, 9.692], [4.021, 10.445, 8.506], [7.293, 3.114, 5.898], [2.915, 6.08, 5.373], [0.728, 3.81, 9.806], [3.371, 5.82, 8.528], [4.822, 3.277, 6.816], [7.117, 3.914, 8.927], [9.026, 8.851, 9.874], [1.555, 5.878, 6.262], [7.182, 6.1, 11.022], [3.652, 4.265, 8.946], [3.831, 10.454, 5.385], [1.917, 5.953, 7.843], [3.85, 1.557, 8.595], [6.113, 4.17, 6.344], [1.684, 8.899, 12.048], [8.658, 6.583, 11.429], [10.418, 5.028, 12.218], [3.654, 7.711, 14.084], [1.891, 1.73, 6.238], [5.171, 9.845, 7.524], [3.912, 2.547, 13.021], [8.015, 0.734, 7.054], [0.844, 2.901, 6.743], [6.793, 10.133, 12.229], [9.223, 9.119, 5.888], [2.683, 10.059, 7.67], [0.941, 3.118, 8.356], [0.064, 8.561, 9.584], [7.483, 8.625, 9.488], [2.395, 0.167, 6.183], [1.841, 4.826, 10.535], [5.297, 9.546, 12.864], [8.362, 2.306, 6.875], [0.96, 9.374, 10.672], [4.749, 7.971, 5.466], [0.517, 7.113, 6.005], [4.431, 6.442, 5.851], [6.759, 7.191, 9.892], [0.293, 8.938, 8.003], [0.418, 2.739, 10.994], [5.069, 9.499, 5.925], [1.703, 5.705, 14.056], [5.894, 2.009, 19.305], [8.909, 0.426, 18.212], [3.627, 9.135, 21.835], [4.745, 7.387, 22.124], [6.11, 0.384, 23.596], [4.698, 5.642, 17.978], [3.626, 5.64, 21.835], [4.742, 0.386, 22.121], [10.174, 7.384, 19.973], [7.306, 2.391, 17.746], [7.408, 9.129, 23.224], [3.627, 2.138, 21.833], [1.653, 7.502, 15.668], [8.878, 5.633, 21.836], [6.154, 2.13, 21.638], [8.552, 0.38, 23.646], [7.446, 5.541, 17.829], [8.909, 7.39, 18.266], [2.16, 9.134, 23.228], [0.971, 5.562, 19.496], [3.303, 3.888, 23.648], [9.462, 3.938, 15.906], [5.439, 3.884, 19.941], [8.552, 3.878, 23.645], [4.742, 3.889, 22.121], [8.557, 7.382, 23.652], [7.405, 2.129, 23.222], [3.515, 7.377, 18.35], [2.212, 8.885, 17.776], [10.253, 1.949, 17.917], [2.157, 2.136, 23.223], [3.404, 4.063, 17.365], [0.861, 3.886, 23.597], [8.879, 9.129, 21.835], [1.134, 9.225, 19.557], [4.813, 8.964, 17.998], [9.996, 7.381, 22.127], [9.992, 3.881, 22.122], [0.908, 9.125, 21.644], [7.407, 5.63, 23.224], [10.132, 0.381, 19.997], [6.229, 9.194, 19.407], [3.309, 7.388, 23.654], [0.933, 2.169, 19.526], [7.389, 7.423, 19.62], [3.657, 5.196, 12.463], [7.349, 0.479, 19.493], [6.156, 9.128, 21.64], [6.115, 7.382, 23.598], [2.774, 3.846, 13.941], [4.057, 4.576, 15.363], [6.111, 3.884, 23.596], [2.157, 5.637, 23.227], [2.117, 0.516, 19.24], [0.904, 2.13, 21.64], [7.611, 9.166, 17.722], [7.664, 3.983, 16.584], [6.155, 5.632, 21.639], [2.208, 7.366, 19.833], [0.905, 5.63, 21.642], [10.336, 3.905, 20.072], [2.204, 3.697, 19.042], [3.303, 0.388, 23.646], [8.876, 2.129, 21.832], [2.195, 5.823, 17.695], [0.866, 7.381, 23.603], [0.861, 0.386, 23.597], [4.91, 0.355, 19.946], [6.131, 5.755, 19.446], [4.897, 7.341, 19.969], [9.993, 0.38, 22.122], [10.144, 9.185, 18.151], [0.534, 5.588, 16.083], [4.112, 0.721, 11.858], [4.423, 10.058, 15.401], [2.603, 10.064, 12.568], [6.722, 4.136, 14.796], [7.889, 9.055, 15.407], [0.232, 2.034, 15.705], [9.301, 0.196, 16.08], [9.327, 7.584, 16.148], [0.873, 2.954, 13.607], [3.485, 0.188, 17.312], [4.409, 2.275, 17.805], [1.724, 0.534, 16.101], [0.641, 9.236, 16.206], [6.83, 3.257, 12.779], [5.3, 5.927, 14.199], [1.872, 3.581, 16.035], [10.121, 5.775, 18.048], [6.008, 7.938, 14.839]]}, "structure_after_r2SCAN": {"cell_angstrom": [10.5, 10.5, 29.0], "elements": "Si O O Si O O Si O O O O O O O O O O O Si Si O Si O O O O Si Si O O Si O O Si Si O Si O Si Si O O O O Si Si O O O O O O O Si Si O O O Si Si Si O O Si O O O Si O O O Si O Hf Hf O Hf O O O Hf O O Hf O O O O O O Hf Hf Hf O O O O Hf O Hf Hf O O Hf Hf O O Hf O Hf Hf O Hf O Hf O Hf O O O O O Hf O O Hf O O O Hf O O O O O O O O O O O Hf O Hf O Dy Lu O O O Dy Dy O O O Lu O O Lu Lu Dy O O O", "tags": "11011001011100100110111101100100010001010000011110010010001101101000101011122212211221222112121122221112122112222112111122112212112121122122111211111111111111111111", "positions_angstrom": [[1.983, 7.372, 13.809], [3.547, 6.638, 9.894], [6.627, 9.704, 5.489], [10.144, 3.396, 12.246], [8.677, 2.917, 12.648], [6.718, 4.893, 7.683], [4.509, 2.993, 8.396], [5.881, 2.92, 9.261], [7.6, 8.615, 7.781], [7.866, 9.731, 12.886], [6.315, 5.726, 12.239], [6.737, 9.791, 10.348], [5.556, 5.339, 5.346], [1.045, 4.351, 6.006], [4.025, 10.042, 10.022], [8.348, 3.036, 8.346], [1.243, 9.675, 5.62], [7.344, 4.655, 10.323], [9.914, 5.98, 10.786], [0.204, 8.68, 6.396], [2.233, 7.481, 11.863], [4.722, 9.049, 14.089], [0.828, 8.57, 13.335], [0.339, 7.145, 10.136], [4.457, 6.346, 7.465], [6.27, 1.286, 11.952], [2.779, 6.046, 11.19], [7.862, 9.688, 6.566], [9.864, 2.401, 6.309], [9.906, 4.952, 9.508], [4.021, 10.445, 8.506], [7.293, 3.114, 5.898], [2.915, 6.08, 5.373], [0.648, 3.914, 9.726], [3.371, 5.82, 8.528], [4.822, 3.277, 6.816], [7.117, 3.914, 8.927], [8.964, 8.884, 9.859], [1.555, 5.878, 6.262], [7.118, 6.176, 10.945], [3.652, 4.265, 8.946], [3.831, 10.454, 5.385], [1.917, 5.953, 7.843], [3.85, 1.557, 8.595], [6.113, 4.17, 6.344], [1.601, 9.089, 11.949], [8.584, 6.716, 11.301], [10.174, 5.037, 12.082], [3.616, 7.812, 13.873], [1.891, 1.73, 6.238], [5.171, 9.845, 7.524], [3.978, 2.756, 12.75], [8.015, 0.734, 7.054], [0.844, 2.901, 6.743], [6.702, 10.207, 11.941], [9.223, 9.119, 5.888], [2.683, 10.059, 7.67], [0.941, 3.118, 8.356], [0.003, 8.632, 9.569], [7.432, 8.658, 9.422], [2.395, 0.167, 6.183], [1.774, 4.878, 10.542], [5.24, 9.586, 12.584], [8.362, 2.306, 6.875], [0.878, 9.542, 10.584], [4.749, 7.971, 5.466], [0.517, 7.113, 6.005], [4.431, 6.442, 5.851], [6.66, 7.251, 9.826], [0.293, 8.938, 8.003], [0.183, 2.806, 10.805], [5.069, 9.499, 5.925], [1.597, 5.785, 13.695], [5.72, 2.087, 18.868], [8.702, 0.534, 17.747], [3.376, 9.24, 21.336], [4.493, 7.492, 21.625], [5.858, 0.489, 23.098], [4.521, 5.794, 17.473], [3.374, 5.745, 21.337], [4.491, 0.491, 21.622], [9.945, 7.491, 19.496], [7.204, 2.404, 17.347], [7.157, 9.234, 22.726], [3.376, 2.243, 21.335], [1.654, 7.525, 15.39], [8.626, 5.738, 21.337], [5.902, 2.235, 21.139], [8.301, 0.485, 23.148], [7.27, 5.614, 17.397], [8.733, 7.492, 17.821], [1.908, 9.239, 22.73], [0.758, 5.645, 19.044], [3.052, 3.993, 23.149], [9.347, 4.027, 15.464], [5.205, 3.992, 19.417], [8.301, 3.983, 23.147], [4.49, 3.994, 21.623], [8.306, 7.487, 23.154], [7.153, 2.234, 22.724], [3.28, 7.481, 17.876], [2.042, 9.036, 17.354], [10.051, 2.064, 17.45], [1.905, 2.241, 22.725], [3.25, 4.151, 17.031], [0.609, 3.991, 23.099], [8.627, 9.234, 21.336], [0.924, 9.348, 19.085], [4.628, 9.031, 17.502], [9.745, 7.486, 21.628], [9.741, 3.986, 21.624], [0.656, 9.23, 21.146], [7.156, 5.735, 22.726], [9.901, 0.49, 19.509], [6.025, 9.273, 18.911], [3.057, 7.493, 23.156], [0.716, 2.276, 19.062], [7.177, 7.525, 19.137], [3.665, 5.365, 12.344], [7.146, 0.527, 19.051], [5.904, 9.233, 21.142], [5.864, 7.487, 23.099], [2.685, 3.944, 13.682], [3.92, 4.657, 15.084], [5.859, 3.989, 23.097], [1.905, 5.742, 22.729], [1.906, 0.641, 18.803], [0.652, 2.235, 21.141], [7.45, 9.256, 17.243], [7.601, 4.024, 16.249], [5.903, 5.736, 21.141], [1.98, 7.483, 19.368], [0.654, 5.735, 21.143], [10.081, 4.003, 19.576], [2.017, 3.787, 18.683], [3.051, 0.492, 23.148], [8.625, 2.234, 21.333], [1.992, 5.868, 17.319], [0.614, 7.486, 23.104], [0.61, 0.491, 23.098], [4.685, 0.451, 19.425], [5.915, 5.868, 18.965], [4.667, 7.443, 19.481], [9.741, 0.485, 21.624], [9.967, 9.283, 17.669], [0.368, 5.675, 15.685], [4.053, 0.848, 11.726], [4.343, 10.263, 15.01], [2.516, 10.243, 12.481], [6.571, 4.187, 14.555], [7.869, 9.106, 14.984], [0.08, 2.094, 15.296], [9.176, 0.293, 15.618], [9.262, 7.617, 15.688], [0.812, 3.005, 13.305], [3.351, 0.309, 16.932], [4.255, 2.358, 17.37], [1.608, 0.637, 15.694], [0.559, 9.313, 15.745], [6.628, 3.332, 12.571], [5.231, 6.032, 14.08], [1.741, 3.656, 15.686], [9.905, 5.845, 17.607], [5.935, 8.068, 14.618]]}, "notes_on_the_results": {"known_limit": "Where our DFT code holds a lanthanide's 4f shell in the core, it uses pslibrary's PAW files with an added f projector. That projector was set by agreement with VASP, so a repeat in VASP isn't wholly independent. "}, "run_times": ["melt and quench of 2 cells with the learned potential PET-MAD, 64 runs (164 atoms): 3,044 to 5,144 s each on 4 vCPUs (AMD EPYC).", "r²SCAN relaxation in our DFT code, 128 runs (164 atoms): 127 to 1,263 s each on 16 vCPUs (AMD EPYC, Intel Xeon).", "HSE06 single point in our DFT code, 4 runs (164 atoms): 567 to 900 s each on 16 vCPUs (AMD EPYC)."]}